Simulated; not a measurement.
{"formula": "Co5Ir4", "space_group": "I4/mmm", "property": "orbital make-up of the electronic states", "method": {"name": "r²SCAN, with Löwdin's projections of the states", "program": "our DFT code", "known_error": "In our tests on 61 crystals, our DFT code and VASP agreed within 0.05 eV on a centre and 1 point on a share nine times in ten, but another choice of orbitals often changes a share by 10 to 60% of itself, and typically moves a centre by 0.1 eV, or by 0.3 for an early metal's d and 0.7 for a metal's p."}, "notes": ["Our DFT code projects the states on free atoms' orbitals, made orthogonal by Löwdin's method, and our own script averages over energy, so counts and shares are approximate.", "A shell's centre is the mean energy of the middle 80% of its filled states, over all its element's atoms, and its marks are the means around their 10% and 90% points. Its count includes its share of the bonds, so a formally empty shell has one too.", "Energies are from the Fermi level, and states are counted down to −12 eV. A shell may have gaps between its marks, so its centre is a mean and needn't be a level. Weight in a distant band can pull a mark far out, and the centre too.", "Densities of states are of both spins, and are converged to about 5%, except beside narrow peaks and in dips. Those at the Fermi level are averaged over about 0.1 eV, so beside a steep edge they take in its tail.", "The rest of the states lies in shells that aren't named, such as most elements' outer s, or in no orbital, as between the atoms. Most metals' empty p shells aren't projected on, so their neighbours' counts and shares take in part of that weight.", "These states are calculated without spin–orbit coupling, which would split Ir 5d.", "The remaining notes are on the crystal's structure and ground state.", "r²SCAN puts the magnetic metals Cr, Fe and Co too low in energy beside many of their compounds, so one that has been made can seem unstable, most of all where that element is among its competing phases.", "r²SCAN can give a metal moments that are too large, or that the real one lacks, and can choose the wrong order."], "structure": {"cell": {"a": 7.79, "c": 3.731}, "sites": [["Co", "2a", 0, 0, 0], ["Co", "8h", 0.3377, 0.3377, 0], ["Ir", "8i", 0.3245, 0, 0]], "relaxed_in": "r²SCAN", "starting_structure": "a calculated one from the Alexandria database"}, "values": {"filled_shells": {"Co 3d": {"electrons_per_atom": 7.6, "centre_eV": -2.97, "lower_mark_eV": -5.2, "upper_mark_eV": -0.8}, "Ir 5d": {"electrons_per_atom": 8.0, "centre_eV": -3.57, "lower_mark_eV": -6.3, "upper_mark_eV": -0.7}}, "states_at_the_fermi_level_per_eV_per_atom": 1.08, "mean_states_per_eV_per_atom_in_ranges_from_the_fermi_level": {"−1.5 to 0 eV": 1.2, "−0.3 to 0 eV": 1.07, "0 to 0.3 eV": 1.09, "0 to 1.5 eV": 1.1}, "shares_at_the_fermi_level_percent": {"Co 3d": 49, "Ir 5d": 44, "the rest": 7}, "states_at_the_fermi_level_per_eV_per_atom_of_its_element": {"Co 3d": 0.96, "Ir 5d": 1.07}}, "ground_state": {"method": "r²SCAN", "program": "our DFT code", "energy_above_hull_meV_per_atom": 71, "magnetic_order": "ferromagnetic"}, "notes_on_the_results": {"notes": ["Within 1.5 eV of the Fermi level the density of states, per eV and atom and averaged over about 0.1 eV, is highest (1.46) at −1.10 eV. Within 1.5 eV of the Fermi level it is lowest (0.85) at the upper end of that range."]}, "run_times": {"this_property": ["Our DFT code, r²SCAN single point with density of states (9 atoms, 11×11×11 k-mesh, 20×20×20 k-mesh for the density of states, spin-polarised): 95 s on 16 vCPUs (AMD EPYC)."]}}